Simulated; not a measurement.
{"formula": "Ag2HgSiSeS3", "space_group": "Cm", "property": "surface energy and band edges", "of": {"face": "(1 1 0)", "terminations": ["half a plane of Hg, with Se at 0.79 Å beneath it as cut", "half a plane of Hg, with S at 0.96 Å beneath it as cut"]}, "method": {"name": "r²SCAN on a slab", "program": "dft"}, "notes": ["The cut leaves half of one plane on each side, and a face that ends in a whole plane can have very different values.", "The cut breaks 4.1 Hg–S (2.63 Å), 2.7 Ag–S (2.52 Å), 2.7 Ag–Se (2.71 Å) and 1.4 Hg–Se (2.62 Å) bonds per nm², for the two new faces together.", "The slab's two sides differ, so its energy and stress are their means, and any pair of numbers is in the order of the terminations.", "The slab is bare and stoichiometric. A learned potential (PET-OMat) chose its cut and starting positions, from which r²SCAN relaxed it, with its middle held.", "The values leave out spin–orbit coupling.", "The remaining notes are on the crystal's structure and ground state.", "r²SCAN puts Cu's and Ag's filled d levels too high, so such a compound's gap is typically 0.6 to 1.1 eV too narrow, and can close."], "caution": "Some of these results are doubtful; see the notes after them.", "values": {"mean_surface_energy_J_per_m2": null, "ionisation_energy_eV": null, "electron_affinity_eV": null}, "structure": {"cell": {"a": 8.042, "b": 7.894, "c": 7.048, "beta": 124.17}, "sites": [["Ag", "4b", 0, 0.2235, 0], ["Hg", "2a", 0.4658, 0, 0.4936], ["Si", "2a", 0.9671, 0, 0.4786], ["Se", "2a", 0.3106, 0, 0.7364], ["S", "2a", 0.8572, 0, 0.6923], ["S", "4b", 0.3718, 0.2835, 0.2588]], "relaxed_in": "r²SCAN", "starting_structure": "a calculated one from the Open Quantum Materials Database", "slab": {"atoms": 64, "thickness_A": 20.3, "surface_cell": {"a": 7.05, "b": 10.63, "gamma": 103.8}}}, "ground_state": {"method": "r²SCAN", "program": "dft", "energy_above_hull_meV_per_atom": 29, "magnetic_order": "none"}, "notes_on_the_results": {"notes": ["More than 3.5 Å below the face, neighbouring atoms move 0.5 Å against each other as the slab relaxes, so it may no longer be a piece of this crystal. So its figures are unreliable, and none is given as a value."], "on_the_method": {"known_error": "None applies, since it gives no value."}}, "run_times": {"this_property": ["The learned potential PET-OMat, first guess at the structure, which DFT may not use (8 atoms): 11 s on 4 vCPUs (AMD EPYC).", "The learned potential PET-OMat, screening and relaxations of candidate slabs, 4 runs (at most 128 atoms): from 68 s (1 face) to 3.7 min (13 faces) on 16 vCPUs, summing to 7.3 min.", "r²SCAN single point, 7 runs: from 13 s (16 atoms, 84 k-points) to 1.7 min (16 atoms, 624 k-points) on 16 vCPUs, summing to 6.3 min.", "r²SCAN single point, 3 runs: from 18 s (8 atoms, 150 k-points) to 2.8 min (64 atoms, 12 k-points, cell with vacuum) on 4 vCPUs, summing to 3.4 min.", "r²SCAN single point, 3 runs: from 6 s (16 atoms, 624 k-points) to 10 s (64 atoms, 48 k-points, cell with vacuum) on one H100 GPU, summing to 25 s.", "r²SCAN relaxation in a fixed cell, 2 runs (12 k-points, cell with vacuum): 2.1 min (48 atoms, 7 steps) and 2.3 min (64 atoms, 8 steps) on 16 vCPUs (AMD EPYC).", "r²SCAN single point with band energies, 2 runs (cell with vacuum): 33 s (40 atoms, 16 k-points, bands at 20 k-points) and 82 s (64 atoms, 12 k-points, bands at 17 k-points) on 16 vCPUs (AMD EPYC).", "r²SCAN single point with band energies (8 atoms, 75 k-points, bands at 1 k-point): 14 s on 4 vCPUs (Intel Xeon).", "r²SCAN relaxation in a fixed cell, 3 runs (cell with vacuum): from 26 s (24 atoms, 16 k-points, 9 steps) to 3.9 min (48 atoms, 12 k-points, 8 steps) on 16 vCPUs, summing to 6.0 min.", "r²SCAN single point, 2 runs (cell with vacuum): 23 s (40 atoms, 16 k-points) and 32 s (48 atoms, 12 k-points) on 16 vCPUs (AMD EPYC).", "r²SCAN single point (24 atoms, 16 k-points, cell with vacuum): 69 s on 4 vCPUs (Intel Xeon).", "r²SCAN single point with band energies (8 atoms, 100 k-points, bands at 1 k-point): 7 s on 4 vCPUs (AMD EPYC 9R45).", "HSE06 single point with band energies (8 atoms, 75 k-points, bands at 3 k-points): 23 s on 16 vCPUs (AMD EPYC).", "Together these used 7.6 vCPU-hours and 25 s of an H100.", "These runs were for 4 cuts of its faces together."]}}